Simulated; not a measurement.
{"material": "amorphous Sn₃₉Ga₃₇In₂₄ oxide", "nominal_atomic_percent": {"Ga": 13.73, "In": 8.91, "O": 62.89, "Sn": 14.47}, "how_its_cells_were_made": "The learned potential PET-MAD-S 1.6 cooled 6 melts of about 98 atoms (starting temperature 3200 to 4300 K) at 71 to 94 K/ps, with its pressure corrected to DFT's, to 45% of their starting temperature, and then to 300 K in a few ps. VASP, in r²SCAN+rVV10 without spin, then relaxed each glass's atoms and volume at 0 K. Springs kept the hot anions from pairing. So fast a quench leaves more disorder than a real glass has, and the composition may really crystallise or unmix.", "cell": "Number 2 of 6. One cell's values scatter about the glass's.", "atoms_in_the_cell": {"Ga": 14, "In": 8, "O": 61, "Sn": 14}, "structure": {"method": "A learned potential's quench, last relaxed in r²SCAN+rVV10 by our DFT code.", "cubic_cell_side_angstrom": 10.681, "positions_angstrom": {"Ga": [[6.09, 4.74, 1.63], [7.07, 7.0, 6.76], [7.0, 1.58, 2.06], [5.99, 0.33, 10.02], [0.25, 4.42, 7.23], [9.42, 5.53, 9.71], [3.12, 4.78, 6.4], [4.41, 8.43, 8.57], [2.7, 10.59, 6.47], [0.16, 1.19, 6.61], [6.2, 3.73, 5.77], [8.76, 7.08, 2.07], [3.57, 4.09, 3.67], [4.28, 0.64, 3.49]], "In": [[3.01, 2.4, 8.56], [2.87, 8.3, 4.68], [6.24, 3.65, 8.99], [0.47, 4.55, 1.2], [1.14, 10.31, 9.6], [8.76, 9.97, 1.03], [6.67, 6.96, 10.13], [8.17, 1.22, 5.63]], "O": [[8.81, 1.22, 2.16], [4.38, 5.29, 2.49], [7.76, 5.41, 9.03], [10.29, 8.6, 2.01], [7.33, 6.15, 1.26], [2.62, 8.23, 2.52], [0.97, 10.64, 5.44], [0.01, 5.86, 8.4], [10.05, 4.84, 5.64], [3.82, 0.21, 1.72], [10.03, 3.81, 10.27], [4.5, 4.03, 5.31], [3.14, 3.56, 10.55], [6.59, 2.52, 7.11], [5.18, 8.5, 2.95], [7.45, 2.94, 4.61], [8.19, 8.56, 10.12], [6.68, 5.16, 3.49], [4.2, 4.53, 8.15], [2.08, 8.86, 0.07], [6.6, 10.54, 5.81], [1.59, 6.05, 6.38], [5.9, 7.39, 8.18], [1.53, 0.76, 7.82], [2.04, 4.4, 4.58], [8.8, 10.1, 4.49], [1.9, 3.63, 7.29], [10.08, 2.79, 7.65], [3.92, 6.59, 5.11], [0.77, 7.92, 4.59], [7.51, 2.29, 9.89], [3.77, 1.56, 6.64], [1.81, 5.91, 0.1], [1.15, 5.95, 2.57], [9.25, 0.43, 7.36], [3.07, 7.1, 8.68], [0.66, 0.31, 2.72], [9.7, 3.9, 2.9], [7.23, 5.25, 6.11], [0.05, 8.79, 8.65], [2.25, 8.73, 6.69], [4.58, 7.15, 0.27], [6.56, 7.71, 5.05], [1.2, 2.75, 1.86], [4.23, 9.88, 7.52], [9.29, 6.43, 3.73], [8.58, 7.94, 7.06], [4.81, 9.53, 10.11], [6.82, 0.15, 0.89], [5.53, 4.92, 10.46], [9.95, 6.41, 0.63], [5.98, 2.95, 1.62], [9.84, 0.33, 10.09], [7.78, 8.65, 2.39], [3.61, 2.34, 3.06], [2.26, 1.19, 10.21], [6.14, 0.58, 3.42], [3.62, 10.24, 4.76], [10.05, 2.03, 5.07], [6.91, 10.48, 8.5], [5.01, 1.67, 9.15]], "Sn": [[0.63, 5.9, 4.47], [8.46, 4.7, 4.36], [10.41, 2.02, 3.08], [3.97, 8.9, 1.16], [9.34, 2.14, 9.36], [6.89, 9.43, 4.03], [5.36, 6.64, 3.77], [3.63, 5.52, 10.0], [5.5, 0.72, 7.26], [1.17, 7.5, 1.26], [8.69, 9.39, 8.34], [1.26, 7.43, 7.81], [2.93, 2.01, 1.16], [10.66, 9.62, 3.95]]}}, "density": {"method": "The volume that VASP's r²SCAN+rVV10 gave after the learned potential's quench.", "known_error": "It was 4% from the measured density (root mean square) in 45 oxide glasses and dense films.", "g_per_cm3": 6.18}, "thermal_conductivity": {"method": "Calculated by the harmonic theory of Allen and Feldman, in r²SCAN+rVV10 without spin, by our plane-wave PAW DFT code. That relaxed the cell's atoms again at its volume, to 0.003 eV/Å, and found its force constants by perturbation theory, at 500 eV and Γ. They were interpolated to 4×4×4 wavevectors, with the long-ranged forces of the Born charges. A mode's diffusivity sums its couplings to the others by the heat flux, and we gave that sum's delta function a Gaussian's standard deviation of 1.1 meV, which is four spacings of the lower half of the modes. The modes have Bose–Einstein statistics, and the structure is frozen at every temperature. Anharmonicity, the long free paths of sound waves, any electrons' heat and a film's interfaces are left out.", "known_error": "It usually reads low, and it failed its check on films. For about 55 bulk oxide glasses at room temperature, it gave a median 0.8 of the measured value, and 0.65 to 1.1 for eight in ten. About a quarter of those were measured as diffusivities, which we multiplied by our own heat capacities. For 19 oxide and nitride films the median was 0.8 too, but that range was 0.5 to 1.6, and it predicted the changes between one laboratory's films no better than assuming none. In–Zn and In–Ga–Zn oxides read 0.45 to 0.75, and no oxide of Hf or Zr could be checked. Other temperatures are nearly unchecked, and the cold values can be much lower still, as Si₃N₄'s was at 100 K.", "at_300_k_w_per_m_k": 0.845, "along_x_y_and_z_at_300_k_w_per_m_k": [0.799, 0.909, 0.828], "by_temperature_w_per_m_k": {"100 K": 0.473, "150 K": 0.624, "200 K": 0.726, "250 K": 0.796, "300 K": 0.845, "400 K": 0.906, "500 K": 0.94, "600 K": 0.96}}, "dielectric_response": {"method": "Perturbation theory in r²SCAN+rVV10 by our DFT code, on a shifted 2×2×2 mesh, with the ions' part from the harmonic modes at Γ. One soft mode can dominate that part in a cell.", "known_error": "These weren't themselves checked against measurements. In 356 oxide cells both constants were a median 2% above those of a method in VASP, whose static constant erred by about 25% against measured oxides. That one was 1.6 to 1.8 times too high for five of nine films with much La or Zr, and only 0.4 to 0.6 of the four highest measured constants, those of Nb₂O₅, SrTa₂O₆, LaLuO₃ and a bismuth borate.", "electronic_dielectric_constant": 4.14, "static_dielectric_constant": 14.5, "mean_born_charges_e": {"Ga": 3.05, "In": 3.33, "O": -2.06, "Sn": 4.03}}, "run_times": ["r²SCAN+rVV10 relaxation, perturbation theory with a field and Allen–Feldman sums in our DFT code (97 atoms): 539 s on 16 vCPUs (AMD EPYC)."]}